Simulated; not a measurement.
{"formula": "Mn", "space_group": "Cmcm", "property": "Bader charges", "method": {"name": "r²SCAN, with Bader's analysis of the density", "program": "our DFT code", "known_error": "In our tests on over 100 crystals, our DFT code's and VASP's mean charges of an element differed by 0.01 e in the median, and by about 0.3 e at most, in perchlorates, where our DFT code's match a calculation with all the electrons."}, "notes": ["A Bader charge is not an oxidation state: in a salt it's usually smaller, and in an alloy it also counts how the atoms share the space.", "Our own script averages the atoms' charges, and gives any maximum of the density on a bond between two like atoms of a non-metal or metalloid to those atoms.", "Electrons between the atoms, as in an electride, count as an atom's unless the density has a maximum there.", "The remaining notes are on the crystal's structure and ground state.", "r²SCAN can give a metal moments that are too large, or that the real one lacks, and can choose the wrong order.", "r²SCAN's large moments on Mn made several metals' volumes over 5% too large in our tests."], "structure": {"cell": {"a": 2.822, "b": 4.683, "c": 4.443}, "sites": [["Mn", "4c", 0, 0.1907, 0.25]], "relaxed_in": "r²SCAN", "starting_structure": "a calculated one from the Alexandria database"}, "values": {"mean_charges_e": {"Mn": 0.0}, "mean_basin_volumes_Å3": {"Mn": 14.7}}, "ground_state": {"method": "r²SCAN", "program": "our DFT code", "energy_above_hull_meV_per_atom": 0, "magnetic_order": "antiferromagnetic"}, "notes_on_the_results": {"notes": ["The remaining notes are on the crystal's structure and ground state.", "The crystal's relaxation began in space group P6_3/mmc with 2 atoms in the primitive cell, and didn't keep that symmetry."]}, "run_times": {"this_property": ["Our DFT code, r²SCAN single point with Bader charges (4 atoms, 3,520 k-points, spin-polarised): 20 s on 16 vCPUs (AMD EPYC)."]}}